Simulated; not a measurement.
{"formula": "LiYAuGa", "space_group": "F-43m", "property": "band gap", "method": {"name": "HSE06, without phonons or spin–orbit coupling, but for the values that name the coupling", "program": "dft", "known_error": "In our tests on 27 semiconductors to which it gave under 1 eV, HSE06 missed the measured gap by 0.2 eV on average."}, "notes": ["HSE06's band edges were sought on its k-mesh, at points where the ground state's bands lie at or near their edges, and where its own levels pointed to a narrower gap. So a place that symmetry doesn't fix is usually taken from those bands, and is only rough.", "The change that spin–orbit coupling makes to the gap is from HSE06 made self-consistent with it.", "Coordinates of k are in the reciprocal axes of the conventional cell."], "values": {"band_gap_eV": 0.42, "gap_type": "indirect", "valence_top_at": "near k = (0.27, 0.27, 0)", "conduction_bottom_at": "X", "least_direct_gap_eV": 1.41, "least_direct_gap_at": "near k = (0.29, 0.29, 0)", "band_gap_with_spin_orbit_eV": 0.46, "least_direct_gap_with_spin_orbit_eV": 1.36}, "structure": {"cell": {"a": 6.633}, "sites": [["Li", "4a", 0, 0, 0], ["Y", "4c", 0.25, 0.25, 0.25], ["Au", "4b", 0.5, 0.5, 0.5], ["Ga", "4d", 0.75, 0.75, 0.75]], "relaxed_in": "r²SCAN", "starting_structure": "a calculated one from the Open Quantum Materials Database"}, "ground_state": {"method": "r²SCAN", "program": "dft", "energy_above_hull_meV_per_atom": 44, "band_gap_eV": 0.36, "band_gap_with_spin_orbit_eV": 0.39, "magnetic_order": "none"}, "run_times": {"this_property": ["HSE06 single point with band energies, 2 runs (4 atoms, bands at 2 k-points): 9 s (4×4×4 k-mesh) and 21 s (6×6×6 k-mesh) on 16 vCPUs (Intel Xeon).", "HSE06+SOC single point with band energies (4 atoms, 4×4×4 k-mesh, bands at 2 k-points): 28 s on 16 vCPUs (AMD EPYC).", "Together these used 15 vCPU-minutes."]}}